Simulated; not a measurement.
{"formula": "Sc6Ge2AsTe3", "space_group": "C2/m", "property": "optical response and colour of a metal", "method": {"name": "r²SCAN", "program": "dft", "known_error": "In our tests on 21 metals, its reflectance near 633 nm missed the measured one by 4 percentage points in the median, but by 19 to 28 in copper, TiN and AuAl₂, and in an earlier test by 38 in VN."}, "notes": ["The spectrum is that of independent particles, without local fields or spin–orbit coupling. The free electrons' damping isn't calculated, but taken as 0.1 eV. The transitions between bands are smeared by 0.1 eV, and their lifetimes, which would smooth peaks and dips, are left out.", "A reflectance is a flat surface's at normal incidence, and the colour is that of its mirror reflection in daylight. They and ε are means over polarisations. The film is free-standing and has that mean ε, and the sunlight is AM1.5G. The sphere is far smaller than the wavelength, and a value for a range is a mean over photon energy. The dip is the lowest clear local minimum from 390 to 750 nm, and its place is only rough.", "The lowest plasmon is taken as the first energy at which ε₁ rises through zero with an ε₂ under 2, or under 5 if that zero is sharp. The strongest peak of energy loss can lie far higher. Over 8 eV ε₁ often grazes zero, so the plasmon can be many eV wide, and another zero could have counted. Its energy hasn't been tested against measurement."], "values": {"unscreened_plasma_energy_of_free_electrons_eV": 2.92, "least_unscreened_plasma_energy_over_polarisations_eV": 2.55, "polarisation_of_plasmon_and_onset": "in the direction in which the crystal conducts best", "lowest_plasmon_eV": 16.57, "interband_onset_eV": 0.59, "reflectance_percent": {"450 nm": 39, "550 nm": 38, "633 nm": 43, "650 nm": 44}, "permittivity_at_633_nm": {"ε1": 5.4, "ε2": 14}, "dip_in_reflectance": {"wavelength_nm": 510, "reflectance_percent": 36}, "interband_ε2": {"0.5 eV": 0.81, "0.75 eV": 2.4, "1 eV": 6.6, "1.25 eV": 12, "1.5 eV": 15, "2 eV": 13, "3 eV": 12, "5 eV": 8.3}, "colour_CIELAB": {"L*": 69, "a*": 5, "b*": 0, "C*": 5}, "sunlight_absorbed_by_an_opaque_piece_percent": 59, "daylight_through_a_10_nm_film_percent": 37, "width_of_hyperbolic_range_eV": 0.0, "absorption_of_a_small_sphere_in_water_um2_per_um3": {"400 to 700 nm": 14, "700 to 1350 nm": 4.3}, "mean_interband_ε2_from_800_to_2500_nm": 7.4}, "structure": {"cell": {"a": 17.677, "b": 4.003, "c": 8.129, "beta": 104.43}, "sites": [["Sc", "4i", 0.1605, 0, 0.1038], ["Sc", "4i", 0.1741, 0, 0.5648], ["Sc", "4i", 0.4908, 0, 0.7662], ["Ge", "4i", 0.3335, 0, 0.6674], ["As", "2a", 0, 0, 0], ["Te", "2c", 0, 0, 0.5], ["Te", "4i", 0.3345, 0, 0.1662]], "relaxed_in": "r²SCAN", "starting_structure": "a calculated one from the Alexandria database"}, "ground_state": {"method": "r²SCAN", "program": "dft", "energy_above_hull_meV_per_atom": 12, "magnetic_order": "none"}, "notes_on_the_results": {"notes": ["The free electrons' plasma energy is 2.92 eV (3.1 along b, 3.0 at 51° from c and 2.5 at 37° from a). The plasmon is given for light polarised in the direction in which the crystal conducts best. That polarisation's ε₁ first rises through zero at 0.67 eV, but with an ε₂ of 5.2 that is too damped to count as a plasmon. The lowest zero that is sharp, or has little loss, is the plasmon at 16.57 eV.", "Up to 8 eV, the mean ε₂ of the transitions between bands has local peaks of 16 at 1.7 eV and 12 at 2.8 eV. For light polarised in the direction in which the crystal conducts best, the ε₂ of the transitions between bands first reaches 1 at 0.59 eV. A clear window, in which it stays under 1 just above the plasmon, is looked for only where the plasmon lies under 5 eV.", "At 633 nm, depending on the polarisation, the reflectance runs from 42 to 46%, a contrast of 4 points.", "Between 0.5 and 5 eV, a small sphere of it in water absorbs with its most prominent peak at 0.63 eV, where its cross-section for each volume is 10 μm² per μm³ and ε is −3.4 + 5.3i for the polarisation that absorbs most. By 5 eV that cross-section has risen further, to 57. The sphere's plasmon needs ε₁ near −3.5 and a small ε₂.", "From 4.61 eV to 6.20 eV, ε₁ is negative for one polarisation and positive for another, and that is the widest of several such stretches. But to count as hyperbolic it has to be larger in size than ε₂ in both, and no such range is 0.05 eV wide. Within that stretch it comes nearest at 5.64 eV, where ε is −1.1 + 6.3i along b and 1.1 + 7.0i at 36° from a."]}, "run_times": {"this_property": ["r²SCAN single point with independent-particle optics (12 atoms, 240 k-points, 120-point k-mesh for the optics, 188 bands, k·p interpolation between the k-points): 62 s on 16 vCPUs (AMD EPYC)."]}}